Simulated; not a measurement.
{"formula": "Zn4SeS3", "space_group": "P-43m", "property": "point defect", "of": {"defect": "Mn on Zn's site"}, "method": {"name": "r²SCAN supercell at one k-point, searched from several starting structures in PBEsol, corrected for its size, and set against HSE06's band edges", "program": "VASP 6.6.1, with our DFT code for the band edges and the permittivity, and pydefect 0.10.1 for the correction", "known_error": "Twenty-nine levels of Ti to Cu, nearly all in tetrahedral semiconductors, were 0.2 eV from measured ones on average, but both in gaps of over 3.5 eV were 0.8 too high; formation energies were 0.5 eV off for Schottky and Frenkel pairs, nearly all in halides, and a like calculation of neutral oxygen vacancies was 0.8 eV off."}, "notes": ["Where Mn has a partly filled d or f shell, its levels are less sure, since r²SCAN misplaces such a shell.", "The remaining notes are on the crystal's structure and ground state.", "The gap in r²SCAN is typically 20 to 30% too narrow, by our tests."], "caution": "Some of these results are doubtful; see the notes after them.", "values": {"host_band_gap_eV": 3.03, "stable_charges": [1, 0], "transition_levels": [{"charges": "+1/0", "above_valence_band_eV": 0.12, "below_conduction_band_eV": 2.9}], "formation_energy_with_fermi_level_at_valence_band_top_eV": {"+1": 0.02, "0": 0.15, "-1": 4.08}, "formation_energy_with_fermi_level_in_mid_gap_eV": 0.15, "growth_for_these_energies": {"favours_the_defect": "most", "chemical_potentials_from_elements_at_0_K_eV": {"Mn": -1.98, "Zn": -1.7}, "in_equilibrium_with": ["the phases into which the crystal would decompose, in its place", "solid ZnSe from the Materials Project", "solid MnS from the Materials Project"]}, "unpaired_electrons": {"+1": 4, "0": 5}}, "structure": {"cell": {"a": 5.459}, "sites": [["Zn", "4e", 0.2563, 0.2563, 0.2563], ["Se", "1a", 0, 0, 0], ["S", "3c", 0, 0.5, 0.5]], "relaxed_in": "r²SCAN", "starting_structure": "an ordered model of a disordered alloy, made by putting other elements into a structure from the Materials Project or the Crystallography Open Database and relaxing it with the learned potential PET-OMat"}, "ground_state": {"method": "r²SCAN", "program": "our DFT code", "energy_above_hull_meV_per_atom": 8, "magnetic_order": "none"}, "notes_on_the_results": {"notes": ["Charges from +3 to −3 were calculated, in a supercell of 48 atoms whose images lie 9.5 Å apart. There, at one mean-value k-point, away from Γ, VASP relaxed 38 defect structures with PBEsol, and then, with r²SCAN, the best at each charge that the defect held. A relaxation stops, often at its first step in the second functional, once it is predicted to gain under 4 meV more in the first or 8 meV in the second, and that gain is counted. One that runs out of steps may have up to 50 meV left. The size correction (after Kumagai and Oba) uses a static permittivity of 8.8.", "Aligned by the mean electrostatic potential, HSE06's valence-band top lies 0.42 eV below r²SCAN's, and its conduction-band bottom 0.21 eV above r²SCAN's, whose gap is 2.40 eV with the supercell's settings. Unless it is said below, a deep level stays put while those edges move, so its depth changes by that edge's shift.", "With r²SCAN, VASP also ran the states that are stable or nearly so in a larger supercell, of 96 atoms whose images lie 13.4 Å apart, but at a charge of +1, a carrier that was held in the first cell didn't stay localised there. So they all keep the first cell's energies, of which that state's is less sure than usual.", "At a charge of +1, with four unpaired electrons and 92% of the atoms' spin on one Mn, it has 3 S at 2.35 to 2.38 Å and 1 Se at 2.45 Å, where Zn had 3 S at 2.34 Å and 1 Se at 2.42 Å. At a charge of 0, with five unpaired electrons and 96% of the atoms' spin on one Mn, it has 3 S at 2.41 Å and 1 Se at 2.51 Å, where Zn had 3 S at 2.34 Å and 1 Se at 2.42 Å.", "These energies put the crystal 8 meV per atom above its competing phases of other formulas, which is within the functional's error, so it is taken as level with them, which narrows the chemical potentials' range or fixes them.", "These numbers aren't settled, and are only for information. With the Fermi level at the valence-band top, the formation energy came out at 1.94 eV at a charge of +3 and 0.79 eV at +2.", "With the Fermi level at the valence-band top, the formation energy is 8.11 eV at a charge of −2 and 13.67 eV at −3. By these runs those charges are never stable, and in a larger cell the defect may not keep them.", "Elemental Mn is taken as antiferromagnetic, body-centred cubic δ-Mn. That came out below α-Mn, the real form at room temperature, in the collinear magnetic orders that we calculated.", "The level (+1/0) lies inside r²SCAN's own valence band, and would leave the gap if it moved with that edge to HSE06's. Only the nearest neighbours are listed, so longer bonds may be left out. HSE06 often makes so wide a gap too narrow, by a few tenths of an eV or, in the widest, by over 2 eV, so levels may lie further from one edge or both than is given, and one just inside the true gap may be missed. The edges' error also passes into the formation energies of charged states, and of those with a shallow or localised carrier."]}, "run_times": {"this_property": ["Our DFT code, r²SCAN single point (8 atoms, 54 k-points): 4 s on 4 vCPUs (AMD EPYC).", "Our DFT code, HSE06 single point with band energies (8 atoms, 54 k-points, bands at 1 k-point): 17 s on 16 vCPUs (AMD EPYC).", "Our DFT code, r²SCAN single point with band energies (8 atoms, 108 k-points, bands at 4 k-points): 7 s on 4 vCPUs (AMD EPYC).", "Our DFT code, r²SCAN DFPT Γ-point phonons, permittivity and Born charges with their ground state (8 atoms, 5×5×5 k-mesh, 5×5×5 k-mesh for the density and further k-points of its own for the field's response): 19 s on 16 vCPUs (AMD EPYC).", "pydefect, finite-size charge corrections, 42 runs: 2 to 5 s each on 4 vCPUs, summing to 92 s.", "Its runs, timed or not, include those on the perfect crystal, and any on an element, but not those behind its hull of competing phases."]}}